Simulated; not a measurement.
{"formula": "K2LiTiAs2", "space_group": "Ibam", "property": "magnetic ground state among collinear orders", "method": {"name": "r²SCAN+rVV10", "program": "dft", "known_error": "On insulators without a U in our tests, it told rightly whether a magnet has a net moment or is an antiferromagnet in 124 of 135, missed measured ordered moments by 0.4 μB on average, and gave an order to 9 of 22 that really have none. Its competing phases and elements may have used any of our builds. Put on one zero, their energies agreed within 0.13 meV per atom in nine of ten, but about one magnetic run in fifty ended in another state."}, "notes": ["The moments are spins alone, and a site's is that within a sphere whose radius is about 0.4 of its atom's shortest bond.", "Without a U, the gap in r²SCAN+rVV10 of a compound with moments on an open d shell can be several times too narrow."], "caution": "Some of these results are doubtful; see the notes after them.", "structure": {"cell": {"a": 6.416, "b": 14.919, "c": 6.313}, "sites": [["K", "8j", 0.2194, 0.1774, 0], ["Li", "4a", 0, 0, 0.25], ["Ti", "4b", 0.5, 0, 0.25], ["As", "8j", 0.2282, 0.4084, 0]], "relaxed_in": "r²SCAN+rVV10", "starting_structure": "a calculated one, made by putting other elements into a structure from the Materials Project or the Crystallography Open Database and relaxing it with the learned potential PET-OMat"}, "values": {"magnetic_order": "antiferromagnetic", "kind_of_order_is_decided_in_this_method": true, "net_moment_μB_per_formula_unit": 0.0, "site_moments_μB": {"Ti": [0.83, -0.83], "As": [0.05, -0.05]}, "list_of_orders": [{"order": "the ground state's order (spins opposed in none of the Ti–Ti pairs at 3.16 Å, all at 6.42 Å and half at 8.12 Å)", "energy_meV_per_magnetic_atom": -1.2}, {"order": "spins opposed in none of the Ti–Ti pairs at 3.16 Å, none at 6.42 Å and all at 8.12 Å", "energy_meV_per_magnetic_atom": -0.2}, {"order": "parallel spins", "energy_meV_per_magnetic_atom": 0}, {"order": "spins opposed in half of the Ti–Ti pairs at 3.16 Å, none at 6.42 Å and none at 8.12 Å (0.5 μB on Ti)", "energy_meV_per_magnetic_atom": 173}]}, "ground_state": {"method": "r²SCAN+rVV10", "program": "dft", "energy_above_hull_meV_per_atom": 0}, "notes_on_the_results": {"notes": ["By their coarse meshes of k-points, the list's energies can be several meV off.", "Spins are parallel out to 6.31 Å, and opposed in all of the Ti–Ti pairs at 6.42 Å and in all at 7.15 Å. The spins form alternating (110) layers, 5.9 Å apart.", "This is the lowest state found from ten collinear starts. The list's distances and energies, per Ti, are from rougher runs with fewer k-points, on the structure relaxed from parallel spins. With the full k-points, and relaxed only where that promised a gain, this state lies 1.2 meV per Ti below parallel spins. Relaxing this order promised next to no gain, so its structure is the one to which the parallel start relaxed. The list leaves out further states, from +175 up. In the list, the state at +173 is a metal."]}}